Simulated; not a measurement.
{"formula": "MnFe2AuN", "space_group": "P4/mmm", "property": "relaxed structure and formation energy", "method": {"name": "r²SCAN", "program": "our DFT code", "known_error": "On magnetic metals in our tests, it missed measured formation enthalpies by 0.08 eV per atom and volumes by 2% on average. Its competing phases and elements may have used any of our builds. Put on one zero, their energies agreed within 0.13 meV per atom in nine of ten, but about one magnetic run in fifty ended in another state."}, "notes": ["A learned potential took the relaxation's first steps, and DFT finished it. No distortion of lower symmetry was looked for, except any that an order of spins or orbitals brings, so the crystal may be unstable against one.", "The values with spin–orbit coupling rest on a further run, with no atom moved and the spins started along c. All the others leave it out. In our tests on six compounds, our DFT code and VASP differed by 0.01 eV per atom on average in the coupling's effect on the formation energy.", "The hull is built from a list of measured and predicted phases of these elements, in the same method. Most of those were relaxed by a learned potential and then loosely by DFT, which in a few left the potential's cell as it was.", "In our tests the cohesive energies of 22 transition metals missed by 0.4 eV per atom on average, and a compound carries its elements' errors in proportion.", "The states at the Fermi level are averaged over about 0.1 eV.", "Our list of phases has no other structure of this formula, so none was compared.", "r²SCAN can give a metal moments that are too large, or that the real one lacks, and can choose the wrong order."], "values": {"formation_energy_eV_per_atom": -0.219, "energy_above_hull_meV_per_atom": 34, "cohesive_energy_eV_per_atom": 4.37, "band_gap_eV": 0.0, "states_at_fermi_level_per_eV_per_atom": 0.36, "unenhanced_sommerfeld_coefficient_mJ_per_K2_per_mol_of_atoms": 0.85, "density_g_per_cm3": 10.38, "volume_Å3_per_atom": 12.08, "magnetic_order": "ferromagnetic", "kind_of_order_is_decided_in_this_method": true, "net_moment_μB_per_formula_unit": 9.03, "formation_energy_with_spin_orbit_eV_per_atom": -0.23, "band_gap_with_spin_orbit_eV": 0.0, "states_at_fermi_level_with_spin_orbit_per_eV_per_atom": 0.39, "dimensions_of_bonding": 3, "is_polar": false, "nearest_neighbours_Å": {"Fe–N": 1.93, "Mn–N": 2.04, "Mn–Au": 2.72}, "neighbours": {"Mn": "2 N at 2.04 Å (180° apart), 4 Au at 2.72 Å and 8 Fe at 2.80 Å", "Fe": "2 N at 1.93 Å (180° apart), 4 Fe at 2.72 Å, 4 Mn at 2.80 Å and 4 Au at 2.80 Å", "Au": "4 Mn at 2.72 Å and 8 Fe at 2.80 Å [cuboctahedron]", "N": "4 Fe at 1.93 Å and 2 Mn at 2.04 Å [NFe₄Mn₂ octahedron]"}, "shortest_distances_of_other_pairs_Å": {"Mn–Mn": 3.85, "Au–Au": 3.85}, "lowest_mixture_of_other_formulas": [{"formula": "Fe8N", "space_group": "I4/mmm", "share_of_atoms": 0.45, "formation_energy_eV_per_atom": -0.06, "structure_is_from": "the Materials Project"}, {"formula": "MnN", "space_group": "Fm-3m", "share_of_atoms": 0.3, "formation_energy_eV_per_atom": -0.587, "structure_is_from": "the Materials Project"}, {"formula": "MnAu4", "space_group": "I4/m", "share_of_atoms": 0.25, "formation_energy_eV_per_atom": -0.199, "structure_is_from": "the Materials Project"}], "energy_above_that_mixture_meV_per_atom": 34}, "structure": {"cell": {"a": 3.85, "c": 4.076}, "sites": [["Mn", "1a", 0, 0, 0], ["Fe", "2e", 0, 0.5, 0.5], ["Au", "1c", 0.5, 0.5, 0], ["N", "1b", 0, 0, 0.5]], "relaxed_in": "r²SCAN", "before_relaxation": {"source": "a calculated one from the Open Quantum Materials Database", "space_group": "P4/mmm", "cell": {"a": 3.862, "c": 4.022}, "sites": [["Mn", "1a", 0, 0, 0], ["Fe", "2e", 0, 0.5, 0.5], ["Au", "1c", 0.5, 0.5, 0], ["N", "1b", 0, 0, 0.5]]}}, "notes_on_the_results": {"notes": ["The formation energy is relative to antiferromagnetic δ-Mn (lower in r²SCAN than its usual form), ferromagnetic bcc Fe, fcc Au and N₂ molecules."]}, "run_times": {"relaxation_and_ground_state": ["The learned potential PET-OMat, first guess at the structure, which DFT may not use (5 atoms): 9 s on 4 vCPUs (Intel Xeon).", "Our DFT code, r²SCAN single point, 13 runs (spin-polarised): from 8 s (5 atoms, 150 k-points) to 39 s (10 atoms, 360 k-points, light settings) on 4 vCPUs (AMD EPYC), summing to 3.6 min.", "Our DFT code, r²SCAN single point, 3 runs (10 atoms, spin-polarised): from 10 s (7×7×7 k-mesh, light settings) to 16 s (384 k-points, light settings) on 16 vCPUs (AMD EPYC), summing to 41 s.", "Our DFT code, r²SCAN relaxation (5 atoms, 600 k-points, spin-polarised, 6 steps): 24 s on 4 vCPUs (AMD EPYC).", "Our DFT code, r²SCAN relaxation, 3 runs (10 atoms, spin-polarised): from 17 s (7×7×7 k-mesh, 6 steps) to 32 s (300 k-points, 10 steps) on 16 vCPUs (AMD EPYC), summing to 73 s.", "Our DFT code, r²SCAN single point, 2 runs (spin-polarised, light settings): 21 s (5 atoms, 686 k-points) and 35 s (10 atoms, 384 k-points) on 4 vCPUs (AMD EPYC).", "Our DFT code, r²SCAN single point with band energies (5 atoms, 1,458 k-points, bands at 307 k-points, spin-polarised): 14 s on 16 vCPUs (AMD EPYC).", "Our DFT code, r²SCAN single point with density of states (5 atoms, 384 k-points, 3,072-point k-mesh for the density of states, spin-polarised): 19 s on 4 vCPUs (AMD EPYC).", "Our DFT code, r²SCAN+SOC single point with density of states (5 atoms, 384 k-points, 3,072-point k-mesh for the density of states): 18 s on 16 vCPUs (AMD EPYC).", "Together these used 60 vCPU-minutes."]}}